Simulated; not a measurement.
{"formula": "Ba4RhSbO8", "space_group": "Cmmm", "property": "point defect", "of": {"defect": "La on Ba's site", "site": ["Ba", "4i", 0, 0.3535, 0]}, "method": {"name": "HSE06 supercell at one k-point, with the atoms held where r²SCAN left them after a search in PBEsol, and corrected for its size", "program": "VASP 6.6.1, with our DFT code for the band gap and the permittivities, and pydefect 0.10.1 for the correction"}, "notes": ["Charges from +1 to −1 were calculated, in a supercell of 84 atoms whose images lie 11.5 Å apart. There, at one mean-value k-point, away from Γ, VASP relaxed eleven defect structures with PBEsol, and then, with r²SCAN, the best at each charge that the defect held. A relaxation stops, often at its first step in the second functional, once it is predicted to gain under 4 meV more in the first or 8 meV in the second, and that gain is counted. One that runs out of steps may have up to 50 meV left. The size correction (after Kumagai and Oba) uses a static permittivity of 12.8 to 15.8 by axis. Of two sites it is on the one that is lowest at a charge of +1, by 0.28 eV in PBEsol. Its other charges were started only there, and on another site its levels may differ.", "Only the nearest neighbours are listed, so longer bonds may be left out."], "caution": "Some of these results are doubtful; see the notes after them.", "values": {"host_band_gap_eV": 1.84, "stable_charges": [1, 0], "further_charges_may_be_stable": true, "transition_levels": [{"charges": "+1/0", "above_valence_band_eV": null, "below_conduction_band_eV": null}]}, "structure": {"cell": {"a": 5.76, "b": 13.321, "c": 5.76}, "sites": [["Ba", "4i", 0, 0.3535, 0], ["Ba", "4j", 0, 0.144, 0.5], ["Rh", "2a", 0, 0, 0], ["Sb", "2c", 0.5, 0, 0.5], ["O", "4i", 0, 0.158, 0], ["O", "4j", 0, 0.3509, 0.5], ["O", "8o", 0.2535, 0, 0.2576]], "relaxed_in": "r²SCAN", "starting_structure": "a guess, made by putting other elements into another crystal's structure, and relaxing or resizing it with learned potentials"}, "ground_state": {"method": "r²SCAN", "program": "our DFT code", "energy_above_hull_meV_per_atom": 0, "magnetic_order": "none"}, "notes_on_the_results": {"notes": ["VASP then ran HSE06 on two of the defect's structures and on the perfect cell, with the atoms held. Those are the states that were stable in r²SCAN or might become so, with any other spin that lay lowest in PBEsol but that neither of the two could hold, and the hybrid hasn't tested any other charge. The valence-band top is the perfect cell's highest level, moved by r²SCAN's step from its k-point to the true top, and the gap of 1.8 eV is HSE06's by our DFT code. These values leave out spin–orbit coupling, which narrows the ground state's gap by 0.02 eV.", "As the Fermi level rises through the gap, the defect's charge goes from +1 to 0. (+1/0) isn't settled: at a charge of 0, not every starting structure settled in the search for a distortion that traps its electron. It isn't known whether the defect can turn negative.", "Counting from the valence-band top, the study from r²SCAN's energies, in the same gap, has (+1/0) not settled.", "At a charge of +1, it has 9 O at 2.43 to 2.78 Å, where Ba had 9 O at 2.60 to 2.88 Å.", "In HSE06 some of the charge is in a band at a charge of 0, so that state is left out.", "Where La has a partly filled d or f shell, its levels are less sure, since its structures and spins come from semilocal functionals, and a hybrid too can misplace such a shell. At a charge of −1 the extra electrons spread widely from each of the search's usual starting structures that settled in PBEsol, whose conduction band lies too low. So four distorted starting structures were relaxed again at a k-point where that band lies 0.40 eV higher. None gave a settled structure with those electrons localised in the gap. A DX centre isn't ruled out.", "These further numbers aren't settled. A state at a charge of 0 isn't counted, since some of the charge is in a band. If it is counted, then by HSE06's own states, at +1 and 0, (+1/0) lies 0.01 eV inside the conduction band. The energy of so spread an electron depends on the cell. At its one k-point, the perfect crystal's lowest empty level lies 0.23 eV above the conduction-band bottom, and the electron gains up to 0.10 eV by exchange with itself.", "The remaining notes are on the crystal's structure and ground state.", "In our tests on compounds of Rh, Ir, Pd, Pt or Au with oxygen or a halogen, so narrow a gap in r²SCAN was typically 45 to 65% narrower than HSE06's, which may itself be too wide."], "on_the_method": {"known_error": "Twenty donors' levels were 0.13 eV from measured ones on average, but the eight deeper than 0.1 eV were 0.3 off and the worst 1.2."}}, "run_times": {"this_property": ["Our DFT code, r²SCAN single point (14 atoms, 48 k-points): 5 s on 4 vCPUs (AMD EPYC).", "Our DFT code, HSE06 single point with band energies (14 atoms, 90 k-points, bands at 4 k-points): 2.3 min on 16 vCPUs (Intel Xeon).", "Our DFT code, r²SCAN single point with band energies (14 atoms, 90 k-points, bands at 4 k-points): 10 s on 4 vCPUs (AMD EPYC).", "Our DFT code, r²SCAN DFPT Γ-point phonons, permittivity and Born charges with their ground state (14 atoms, 200 k-points, further k-points of its own for the field's response): 98 s on 16 vCPUs (AMD EPYC).", "pydefect, finite-size charge corrections, 11 runs: 2 s each on 4 vCPUs, summing to 22 s.", "Its runs, timed or not, include those on the perfect crystal, and the semilocal search for the defect's structures."]}}